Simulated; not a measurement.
{"formula": "PdF2", "space_group": "Pa-3", "property": "band gap and magnetic moments under pressure", "method": {"name": "r²SCAN, from cells of slightly less and more volume with the shape and atoms relaxed, at 0 K", "program": "dft", "known_error": "In our tests of r²SCAN on nine mostly stiff crystals without moments, the gap's dE/d ln V was on average 1.0 eV from the measured one and its dE/dP 7 meV per GPa, though a soft crystal's error per GPa can be many times that, and those tests say nothing of a magnet's slopes."}, "notes": ["The remaining notes are on the crystal's structure and ground state.", "The measured crystal that matches it was made under high pressure, and may be only metastable at normal pressure.", "r²SCAN can choose the wrong magnetic order, or give one to a crystal that really has none."], "caution": "Some of these results are doubtful; see the notes after them.", "structure": {"cell": {"a": 5.331}, "sites": [["Pd", "4a", 0, 0, 0], ["F", "8c", 0.3432, 0.3432, 0.3432]], "relaxed_in": "r²SCAN", "starting_structure": "a measured one from the Crystallography Open Database"}, "values": {"gap_slope_with_pressure_meV_per_GPa": -6.4, "gap_slope_with_log_volume_eV": 0.74, "least_direct_gap_slope_with_log_volume_eV": 0.42, "log_moment_slope_with_log_volume": 0.18, "hydrostatic_bulk_modulus_GPa": 116}, "ground_state": {"method": "r²SCAN", "program": "dft", "energy_above_hull_meV_per_atom": 0, "band_gap_eV": 1.22, "magnetic_order": "antiferromagnetic"}, "notes_on_the_results": {"notes": ["With 2% less and more volume (steps of 0.02 in ln V), and the shape and atoms relaxed, in the same magnetic order, the pressure changes by +2.42 and −2.21 GPa, which is a bulk modulus of 116 GPa.", "The r²SCAN gap changes by −15 meV when squeezed and by +15 meV when stretched, so dE/d ln V is 0.74 eV and dE/dP is −6.4 meV per GPa.", "The least direct gap changes by −8 meV when squeezed and by +8 meV when stretched, so its dE/d ln V is 0.42 eV and its dE/dP is −3.6 meV per GPa.", "The integral of the spin density's size, which is 0.58 μB per atom, changes by −0.37% when squeezed and by +0.35% when stretched, so d ln m/d ln V is 0.18.", "A slope of under 1 eV in the volume is within the method's error, so even its sign is unsure.", "The remaining notes are on the crystal's structure and ground state.", "In its magnetic order, a distortion strains the crystal by up to 1.8% and shifts atoms by up to 0.03 Å, which is averaged out in the structure that is given.", "Without a U, the gap in r²SCAN of a compound with moments on an open d shell can be several times too narrow."]}, "run_times": {"this_property": ["r²SCAN relaxation in a fixed cell, 6 runs (12 atoms, 250 k-points, spin-polarised): from 14 s (1 step) to 33 s (3 steps) on 16 vCPUs (AMD EPYC), summing to 2.2 min.", "r²SCAN single point with band energies, 3 runs (12 atoms, 250 k-points, bands at 48 k-points, spin-polarised): 12 to 16 s each on 16 vCPUs (AMD EPYC), summing to 44 s.", "Together these used 48 vCPU-minutes."]}}